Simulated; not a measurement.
{"formula": "Au2In2Ga", "space_group": "P2_1/m", "property": "Mössbauer parameters", "of": {"nucleus": "197Au"}, "method": {"name": "r²SCAN", "program": "dft", "known_error": "Those of linear gold(I) were 11 to 38% too small, and those of square-planar gold(III) up to 1.9 mm/s off, most of all where the measured one is near zero."}, "notes": ["Spin–orbit coupling is left out, which can move the gradients at and beside Au and In. In our tests it moved some heavy elements' by next to nothing, and Bi's in Bi₂Se₃ by over half.", "The line was fitted to shifts from −1.47 to +2.45 mm/s, so one outside that range may be further off."], "caution": "Some of these results are doubtful; see the notes after them.", "values": {"sites": {"Au1": {"isomer_shift_mm_per_s": null, "quadrupole_splitting_mm_per_s": 1.51, "Vzz_1e21_V_per_m2": 13.5, "asymmetry": 0.57, "Vzz_axis": "along a"}, "Au2": {"isomer_shift_mm_per_s": null, "quadrupole_splitting_mm_per_s": -0.12}}}, "structure": {"cell": {"a": 4.504, "b": 4.678, "c": 11.082, "beta": 101.72}, "sites": [["Au", "2e", 0.0362, 0.25, 0.0729], ["Au", "2e", 0.3268, 0.25, 0.6533], ["In", "2e", 0.7473, 0.25, 0.4931], ["In", "2e", 0.9006, 0.25, 0.8017], ["Ga", "2e", 0.6006, 0.25, 0.2031]], "relaxed_in": "r²SCAN", "starting_structure": "a calculated one from the Alexandria database"}, "ground_state": {"method": "r²SCAN", "program": "dft", "energy_above_hull_meV_per_atom": 79, "magnetic_order": "none"}, "notes_on_the_results": {"notes": ["The parameters are for atoms at rest. Velocities are for the γ ray of 77.3 keV. The splitting has the sign of eQVzz, for the ground level's tabulated quadrupole moment Q of +547 mb (Stone, IAEA, INDC(NDS)-0833, 2021). A site's number counts its element's sites in the structure's order.", "At Au1 the isomer shift comes out as +3.39 mm/s.", "At Au2 the isomer shift comes out as +4.03 mm/s.", "At Au2, a coarser mesh of k-points changes the quadrupole splitting by 0.05 mm/s.", "So its gradient, in 10²¹ V/m², isn't given as a value: Vzz = −1.08 along a and η = 0.65.", "By Löwdin's projections in the DFT code, Au1's d orbitals hold 9.64 electrons, and dxy + dx²−y² − (dxz + dyz)/2 − dz² is −0.02, with z along the axis of Vzz; Au2's d orbitals hold 9.58 electrons, and dxy + dx²−y² − (dxz + dyz)/2 − dz² is 0.00, with z along the axis of Vzz. These counts move charge from anions to cations, so they compare only between sites with like neighbours, and to about 0.03 electron. A positive imbalance makes Vzz more positive, but uneven p orbitals, which aren't counted, often outweigh it.", "The isomer shift is against a source in Pt, from the density at the nucleus by a straight line that is fitted to the measured shifts of 12 sites. It misses those by nearly a fifth of their range, so the shift isn't given as a value.", "The remaining notes are on the crystal's structure and ground state.", "The crystal's structure is within 0.1 Å of space group Cmcm."]}, "run_times": {"this_property": ["r²SCAN single point with electric field gradients (10 atoms, 1,800 k-points): 90 s on 16 vCPUs (Intel Xeon).", "r²SCAN single point with electric field gradients on a coarser k-mesh as a check (10 atoms, 840 k-points): 63 s on 4 vCPUs (Intel Xeon).", "r²SCAN single point (10 atoms, 396 k-points): 29 s on 16 vCPUs (Intel Xeon).", "Together these used 36 vCPU-minutes."]}}